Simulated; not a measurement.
{"formula": "NpHI2", "space_group": "Cm", "property": "magnetic ordering temperature, exchange couplings and magnons", "method": {"name": "r²SCAN+rVV10 fit to collinear orders' energies, with a classical Monte Carlo", "program": "The DFT code and UppASD 6.0.2", "known_error": "Our tests had too few crystals with such spins to give its error."}, "notes": ["These values belong to the calculated collinear order, which may well not be the real one, and another order would have others.", "The couplings are from the energies of collinear orders, with the relaxed crystal held. 26 runs were made, in cells of up to 16 atoms. The k-meshes have 24 to 54 points.", "The Curie–Weiss temperature is much rougher than an ordering temperature, and can have the wrong sign where couplings compete.", "With the same couplings, quantum spins S would have mean-field and Curie–Weiss temperatures (S + 1)/S times as large as these classical ones.", "The remaining notes are on the crystal's structure and ground state.", "A partly filled 5f shell has several states in r²SCAN, and a calculation can end in one that is up to 0.1 eV per atom above the lowest, with another gap and another ranking of the magnetic orders.", "The ground state's moments on neptunium are the spins alone, without the orbital moments that spin–orbit coupling brings. The real moments on neptunium, and their order, may be quite different, or they may vanish.", "r²SCAN puts the filled 5f levels of neptunium too high and the empty ones too low, so the real gap may be much wider than r²SCAN's, as it was by 1.5 to 2 eV in our tests of three dioxides.", "With spin–orbit coupling a gap in r²SCAN+rVV10 is usually too narrow, so it needn't be nearer the real one than the gap without.", "r²SCAN+rVV10 can choose the wrong magnetic order, or give one to a crystal that really has none."], "caution": "Some of these results are doubtful; see the notes after them.", "structure": {"cell": {"a": 7.096, "b": 4.082, "c": 8.118, "beta": 106.84}, "sites": [["Np", "2a", 0, 0, 0], ["H", "2a", 0.3345, 0, 0.9994], ["I", "2a", 0.5713, 0, 0.7213], ["I", "2a", 0.7559, 0, 0.2785]], "relaxed_in": "r²SCAN+rVV10", "starting_structure": "a calculated one from the Alexandria database"}, "values": {"neel_temperature_K": null}, "ground_state": {"method": "r²SCAN+rVV10", "program": "dft", "energy_above_hull_meV_per_atom": 0, "magnetic_order": "antiferromagnetic", "kind_of_order_is_decided_in_this_method": false}, "notes_on_the_results": {"notes": ["The fit is too poor for any of the figures below to be given as a value. Such a misfit comes from couplings of more than two spins, from orbitals that are filled differently in different orders, or from longer couplings than could be fitted.", "They are fitted to E = −Σ J e·e over pairs of unit vectors, so a positive J favours parallel spins. There are 7 couplings, out to 8.2 Å, which take in those of longer bonds. Of the couplings, 6 are too small to tell from none, and taken as none. The fit misses the energies by 22 meV per spin, where those energies span 120 meV per spin. The spins are Np 4.0 μB, by the orders' net moments. Spin–orbit coupling is left out, and the functional describes the f moments of Np badly, so what follows may be far from the truth.", "The chief couplings in meV, each with the first atom's number of such neighbours: Np–Np +12.9 (2 at 7.10 Å).", "All of one atom's couplings add up to: Np +25.8 meV.", "In the model this order is stable against every small turn, so no spiral, canting or other order lies lower.", "In a classical Monte Carlo (UppASD) it orders at 1.8 K, against 100 K in mean field. Its couplings of over a twentieth of the strongest join the spins only into chains. The Monte Carlo's figure then rests on what little holds the order together, and on the shape of the sample that was simulated, so it isn't given as a value. Whether and where the real crystal orders would also depend on quantum fluctuations and on the anisotropy, which is left out. The Curie–Weiss temperature is +100 K for these classical spins.", "Magnons, by UppASD's linear spin-wave theory without anisotropy: their band is 26 meV wide, and a softer mode lies below the long waves, so no speed is given for them.", "The remaining notes are on the crystal's structure and ground state.", "The crystal's structure is within 0.1 Å of space group R3m."]}, "run_times": {"this_property": ["r²SCAN+rVV10 single point, 16 runs (16 atoms, 24 k-points, spin-polarised): 2.9 to 14 min each on 16 vCPUs, summing to 1.8 h.", "r²SCAN+rVV10 single point, 10 runs (8 atoms, spin-polarised): from 6.6 min (48 k-points) to 12 min (54 k-points) on 4 vCPUs (Intel Xeon), summing to 1.7 h.", "UppASD, classical Heisenberg Monte Carlo temperature scan with the model's ground state and spin waves (4 spins and 4 couplings per cell, supercells of some thousands of spins): 19 s on 16 vCPUs (AMD EPYC).", "Together these used 36 vCPU-hours."]}}